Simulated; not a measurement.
{"formula": "Zr2Ni7", "space_group": "C2/m", "property": "orbital make-up of the electronic states", "method": {"name": "r²SCAN, with Löwdin's projections of the states", "program": "our DFT code", "known_error": "In our tests on 61 crystals, our DFT code and VASP agreed within 0.05 eV on a centre and 1 point on a share nine times in ten, but another choice of orbitals often changes a share by 10 to 60% of itself, and typically moves a centre by 0.1 eV, or by 0.3 for an early metal's d and 0.7 for a metal's p."}, "notes": ["Our DFT code projects the states on free atoms' orbitals, made orthogonal by Löwdin's method, and our own script averages over energy, so counts and shares are approximate.", "A shell's centre is the mean energy of the middle 80% of its filled states, over all its element's atoms, and its marks are the means around their 10% and 90% points. Its count includes its share of the bonds, so a formally empty shell has one too.", "Energies are from the Fermi level, and states are counted down to −12 eV, or −17 for Zr 4d. A shell may have gaps between its marks, so its centre is a mean and needn't be a level. Weight in a distant band can pull a mark far out, and the centre too.", "Densities of states are of both spins, and are converged to about 5%, except beside narrow peaks and in dips. Those at the Fermi level are averaged over about 0.1 eV, so beside a steep edge they take in its tail.", "The rest of the states lies in shells that aren't named, such as most elements' outer s, or in no orbital, as between the atoms. Most metals' empty p shells aren't projected on, so their neighbours' counts and shares take in part of that weight."], "structure": {"cell": {"a": 4.648, "b": 8.157, "c": 6.241, "beta": 106.03}, "sites": [["Zr", "4i", 0.3917, 0, 0.7277], ["Ni", "2a", 0, 0, 0], ["Ni", "4e", 0.25, 0.25, 0], ["Ni", "8j", 0.1269, 0.1663, 0.3434]], "relaxed_in": "r²SCAN", "starting_structure": "a calculated one from the Materials Project"}, "values": {"filled_shells": {"Zr 4d": {"electrons_per_atom": 3.2, "centre_eV": -2.73, "lower_mark_eV": -4.8, "upper_mark_eV": -0.6}, "Ni 3d": {"electrons_per_atom": 8.8, "centre_eV": -1.99, "lower_mark_eV": -3.7, "upper_mark_eV": -0.6}}, "states_at_the_fermi_level_per_eV_per_atom": 0.79, "mean_states_per_eV_per_atom_in_ranges_from_the_fermi_level": {"−1.5 to 0 eV": 2.02, "−0.3 to 0 eV": 0.98, "0 to 0.3 eV": 0.69, "0 to 1.5 eV": 0.62}, "shares_at_the_fermi_level_percent": {"Ni 3d": 69, "Zr 4d": 18, "the rest": 13}, "states_at_the_fermi_level_per_eV_per_atom_of_its_element": {"Zr 4d": 0.64, "Ni 3d": 0.71}}, "ground_state": {"method": "r²SCAN", "program": "our DFT code", "energy_above_hull_meV_per_atom": 0, "magnetic_order": "none"}, "notes_on_the_results": {"notes": ["Within 1.5 eV of the Fermi level the density of states, per eV and atom and averaged over about 0.1 eV, is highest (2.88) at −0.90 eV. It stays above half of that from −1.58 to −0.33 eV. Within 1.5 eV of the Fermi level it is lowest (0.54) at +0.40 eV."]}, "run_times": {"this_property": ["Our DFT code, r²SCAN single point with density of states (9 atoms, 486 k-points, 3,179-point k-mesh for the density of states): 1.9 min on 4 vCPUs (AMD EPYC 9R45)."]}}